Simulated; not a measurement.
{"formula": "TeO2", "space_group": "P4_12_12", "property": "a dopant's or impurity's charge states, levels and formation energy", "of": {"defect": "Re on Te's site"}, "series": ["Guests on Te's site in TeO2 (P4_12_12)", "Re on Te's site in different crystals"], "results": {"r²SCAN": {"method": {"name": "r²SCAN supercell at one k-point, searched from several starting structures in PBEsol, corrected for its size, and set against HSE06's band edges", "program": "VASP 6.6.1 for the supercells and the alignment of the band edges, and our DFT code for the host's permittivities, gap in HSE06 and competing phases, with our own scripts for the search, the relaxations and the size correction", "known_error": "As it's run here, against 33 measured levels of 4d and 5d metals on a site (21 in Si or Ge), this method was 0.18 eV off on average, or 14% of the gap (35% at worst), and mostly too high, where guessing mid-gap is 26% off. Any that it didn't find in the gap (5) count as at its edge. That passed our mark. The tests of the method as it's run here weren't blind: the calculation, and our rules for which values count, were refined after results on those cases had been seen, though nothing was fitted to them. Formation energies were checked only for 8 interstitial 3d metals in Si, and were 0.43 eV (16%) from measured ones on average, and mostly too low.", "formation_energies": "They are VASP's, and aren't shifted to our DFT code's, since no repeat in that code gave one. Only one of the host's elements is set by our DFT code's formation energy of the host. VASP's PAW files here are lighter, and on 247 binary compounds such files' formation energies differed from our DFT code's by 2% on average, but by up to 0.6 eV an ion in oxides."}, "values": {"stable_charges": null, "transition_levels": null, "formation_energy_with_fermi_level_at_valence_band_top_eV": null, "formation_energy_with_fermi_level_in_mid_gap_eV": null}}, "HSE06": {"method": {"name": "HSE06 supercell at one k-point, with the atoms relaxed from where r²SCAN left them after a search in PBEsol, and also from where the other hybrid did, and corrected for its size", "program": "Our DFT code, after the semilocal runs in VASP 6.6.1, with our own scripts for the search, the relaxations and the size correction", "known_error": "As it's run here, against 33 measured levels of 4d and 5d metals on a site (21 in Si or Ge), this method was 0.12 eV off on average, or 10% of the gap (32% at worst), and mostly too high, where guessing mid-gap is 26% off. Any that it didn't find in the gap (6) count as at its edge. That passed our mark. The tests of the method as it's run here weren't blind: the calculation, and our rules for which values count, were refined after results on those cases had been seen, though nothing was fitted to them."}, "values": {"stable_charges": null, "transition_levels": null}}, "DD-RSH-CAM": {"method": {"name": "DD-RSH-CAM supercell at one k-point, with the atoms relaxed from where r²SCAN left them after a search in PBEsol, and also from where the other hybrid did, and corrected for its size", "program": "Our DFT code, after the semilocal runs in VASP 6.6.1, with our own scripts for the search, the relaxations and the size correction", "known_error": "As it's run here, against 31 measured levels of 4d and 5d metals on a site (21 in Si or Ge), this method was 0.17 eV off on average, or 13% of the gap (32% at worst), and mostly too high, where guessing mid-gap is 25% off. Any that it didn't find in the gap (6) count as at its edge. That passed our mark. It gave no value for 2 more. The tests of the method as it's run here weren't blind: the calculation, and our rules for which values count, were refined after results on those cases had been seen, though nothing was fitted to them."}, "values": {"stable_charges": null, "transition_levels": null}}}, "explaining_quantities": {"about": "These are for the first supercell, and the charges that came out stable, except those whose energy is only an estimate. Each functional relaxes from the last one's structure, and stops once it's predicted to gain under 8 meV more (16 in r²SCAN, after its first step), so distances may be a few hundredths of an Å off its own minimum, or still the last one's. One k-point can split bonds that should be equal, by as much as 6% for a soft centre in a narrow gap, and so a splitting of that size doesn't show a real distortion. A guest's move off its site may be false too. Orbitals are Kohn–Sham ones at the supercell's one k-point, which misses the band edges, and count from that functional's own valence-band top with no correction for the cell's charge, so they aren't transition levels. The nearest atoms needn't all be bonded.", "host_band_edges_on_r²SCAN's_structure_with_the_mean_potentials_aligned": {"r²SCAN": {"valence_band_top_eV": 0.0, "conduction_band_bottom_eV": 3.41}, "HSE06": {"valence_band_top_eV": -0.56, "conduction_band_bottom_eV": 3.61}}, "r²SCAN": {"moments_and_shares": "within VASP's atomic spheres", "nearest_atoms_of_the_replaced_atom_Å": {"O": [1.88, 1.88, 2.12, 2.12]}, "by_charge": {"+3": {"is_settled": false, "nearest_atoms_Å": {"O": [1.72, 1.72, 1.83, 1.83]}, "guest_off_its_site_Å": 0.12, "largest_move_of_a_host_atom_Å": 0.66, "the_cell's_moment_μB": 0, "highest_filled_orbital": {"eV": 0.04, "percent_on_the_guest": 0}, "lowest_empty_orbital": {"eV": 1.27, "percent_on_the_guest": 58}}, "+2": {"is_settled": false, "nearest_atoms_Å": {"O": [1.77, 1.87, 1.91]}, "guest_off_its_site_Å": 0.35, "largest_move_of_a_host_atom_Å": 0.59, "the_cell's_moment_μB": 1, "moment_on_the_guest_μB": 0.67, "highest_filled_orbital": {"eV": 0.98, "percent_on_the_guest": 56}, "lowest_empty_orbital": {"eV": 1.66, "percent_on_the_guest": 61}}, "+1": {"is_settled": false, "nearest_atoms_Å": {"O": [1.78, 1.88, 1.92, 1.95]}, "guest_off_its_site_Å": 0.35, "largest_move_of_a_host_atom_Å": 0.59, "the_cell's_moment_μB": 2, "moment_on_the_guest_μB": 1.45, "highest_filled_orbital": {"eV": 1.15, "percent_on_the_guest": 60}, "lowest_empty_orbital": {"eV": 2.19, "percent_on_the_guest": 62}}, "0": {"is_settled": false, "nearest_atoms_Å": {"O": [1.89, 1.9, 2.02, 2.04]}, "guest_off_its_site_Å": 0.2, "largest_move_of_a_host_atom_Å": 0.47, "the_cell's_moment_μB": 3, "moment_on_the_guest_μB": 2.34, "highest_filled_orbital": {"eV": 1.45, "percent_on_the_guest": 64}, "lowest_empty_orbital": {"eV": 3.15, "percent_on_the_guest": 70}}, "-1": {"is_settled": false, "nearest_atoms_Å": {"O": [1.74, 1.91, 1.93, 1.96]}, "guest_off_its_site_Å": 0.47, "largest_move_of_a_host_atom_Å": 0.91, "the_cell's_moment_μB": 0, "highest_filled_orbital": {"eV": 1.85, "percent_on_the_guest": 70}, "lowest_empty_orbital": {"eV": 3.15, "percent_on_the_guest": 53}}, "-2": {"is_settled": false, "nearest_atoms_Å": {"O": [1.74, 1.95]}, "guest_off_its_site_Å": 0.43, "largest_move_of_a_host_atom_Å": 1.87, "the_cell's_moment_μB": 1, "moment_on_the_guest_μB": 0.49, "highest_filled_orbital": {"eV": 2.44, "percent_on_the_guest": 36}, "lowest_empty_orbital": {"eV": 3.07, "percent_on_the_guest": 40}}, "-3": {"is_settled": false, "nearest_atoms_Å": {"O": [1.74, 2.0, 2.04]}, "guest_off_its_site_Å": 0.53, "largest_move_of_a_host_atom_Å": 1.82, "the_cell's_moment_μB": 0, "highest_filled_orbital": {"eV": 2.42, "percent_on_the_guest": 36}, "lowest_empty_orbital": {"eV": 3.37}}}}, "HSE06": {"moments_and_shares": "Hirshfeld's and Voronoi's, in our DFT code", "nearest_atoms_of_the_replaced_atom_Å": {"O": [1.87, 1.87, 2.11, 2.11]}, "by_charge": {"+3": {"is_settled": false, "nearest_atoms_Å": {"O": [1.68, 1.68]}, "guest_off_its_site_Å": 0.12, "largest_move_of_a_host_atom_Å": 0.7, "the_cell's_moment_μB": 0, "highest_filled_orbital": {"eV": 0.06, "percent_on_the_guest": 0}, "lowest_empty_orbital": {"eV": 2.28, "percent_on_the_guest": 47}}, "+2": {"is_settled": false, "nearest_atoms_Å": {"O": [1.68, 1.77, 1.91, 1.91]}, "guest_off_its_site_Å": 0.41, "largest_move_of_a_host_atom_Å": 0.68, "the_cell's_moment_μB": 1, "moment_on_the_guest_μB": 0.67, "highest_filled_orbital": {"eV": 0.9, "percent_on_the_guest": 45}, "lowest_empty_orbital": {"eV": 2.93, "percent_on_the_guest": 48}}, "+1": {"is_settled": false, "nearest_atoms_Å": {"O": [1.74, 1.85, 1.91, 1.92]}, "guest_off_its_site_Å": 0.36, "largest_move_of_a_host_atom_Å": 0.53, "the_cell's_moment_μB": 2, "moment_on_the_guest_μB": 1.43, "highest_filled_orbital": {"eV": 1.06, "percent_on_the_guest": 45}, "lowest_empty_orbital": {"eV": 3.33, "percent_on_the_guest": 47}}, "0": {"is_settled": false, "nearest_atoms_Å": {"O": [1.86, 1.87, 2.0, 2.02]}, "guest_off_its_site_Å": 0.22, "largest_move_of_a_host_atom_Å": 0.47, "the_cell's_moment_μB": 3, "moment_on_the_guest_μB": 2.28, "highest_filled_orbital": {"eV": 1.32, "percent_on_the_guest": 51}, "lowest_empty_orbital": {"eV": 4.19, "percent_on_the_guest": 51}}, "-1": {"is_settled": false, "nearest_atoms_Å": {"O": [1.7, 1.88, 1.89, 1.95]}, "guest_off_its_site_Å": 0.47, "largest_move_of_a_host_atom_Å": 1.0, "the_cell's_moment_μB": 0, "highest_filled_orbital": {"eV": 1.91, "percent_on_the_guest": 7}, "lowest_empty_orbital": {"eV": 4.08, "percent_on_the_guest": 30}}, "-3": {"is_settled": false, "nearest_atoms_Å": {"O": [1.71, 1.76, 2.01, 2.04]}, "guest_off_its_site_Å": 0.57, "the_cell's_moment_μB": 0, "highest_filled_orbital": {"eV": 2.45, "percent_on_the_guest": 27}, "lowest_empty_orbital": {"eV": 4.22, "percent_on_the_guest": 2}}}}, "DD-RSH-CAM": {"moments_and_shares": "Hirshfeld's and Voronoi's, in our DFT code", "nearest_atoms_of_the_replaced_atom_Å": {"O": [1.85, 1.85, 2.09, 2.09]}, "by_charge": {"+3": {"is_settled": false, "nearest_atoms_Å": {"O": [1.67, 1.67]}, "guest_off_its_site_Å": 0.1, "largest_move_of_a_host_atom_Å": 0.78, "the_cell's_moment_μB": 0, "highest_filled_orbital": {"eV": 0.06, "percent_on_the_guest": 0}, "lowest_empty_orbital": {"eV": 2.87, "percent_on_the_guest": 48}}, "+2": {"is_settled": false, "nearest_atoms_Å": {"O": [1.66, 1.75, 1.9, 1.9]}, "guest_off_its_site_Å": 0.43, "largest_move_of_a_host_atom_Å": 0.68, "the_cell's_moment_μB": 1, "moment_on_the_guest_μB": 0.7, "highest_filled_orbital": {"eV": 0.45, "percent_on_the_guest": 43}, "lowest_empty_orbital": {"eV": 3.64, "percent_on_the_guest": 48}}, "+1": {"is_settled": false, "nearest_atoms_Å": {"O": [1.73, 1.85, 1.92, 1.92]}, "guest_off_its_site_Å": 0.36, "largest_move_of_a_host_atom_Å": 0.5, "the_cell's_moment_μB": 2, "moment_on_the_guest_μB": 1.5, "highest_filled_orbital": {"eV": 0.66, "percent_on_the_guest": 41}, "lowest_empty_orbital": {"eV": 3.98, "percent_on_the_guest": 48}}, "0": {"is_settled": false, "nearest_atoms_Å": {"O": [1.84, 1.86, 1.99, 2.02]}, "guest_off_its_site_Å": 0.22, "largest_move_of_a_host_atom_Å": 0.47, "the_cell's_moment_μB": 3, "moment_on_the_guest_μB": 2.35, "highest_filled_orbital": {"eV": 0.8, "percent_on_the_guest": 47}, "lowest_empty_orbital": {"eV": 5.03, "percent_on_the_guest": 50}}, "-3": {"is_settled": false, "nearest_atoms_Å": {"O": [1.69, 1.75, 2.0, 2.02]}, "guest_off_its_site_Å": 0.58, "largest_move_of_a_host_atom_Å": 2.18, "the_cell's_moment_μB": 0, "highest_filled_orbital": {"eV": 2.28, "percent_on_the_guest": 33}, "lowest_empty_orbital": {"eV": 5.04, "percent_on_the_guest": 2}}}}}, "structure": {"host": {"relaxed_in": "r²SCAN", "relaxed_by": "our DFT code", "cell": {"a": 4.844, "c": 7.703}, "sites": [["Te", "4a", 0.0299, 0.0299, 0], ["O", "8b", 0.1388, 0.2619, 0.1841]], "starting_structure": "a measured one from the Crystallography Open Database"}, "defect_in_r²SCAN": {"supercell_vectors_Å": [[-9.689, 0.0, 0.0], [0.0, -9.689, 0.0], [-4.844, -4.844, 7.703]], "the_16_nearest_atoms_from_the_guest_by_charge_Å": {"+3, not settled": [["O", 0.45, 1.04, 1.29], ["O", 1.07, 0.47, -1.26], ["O", 0.86, -1.52, 0.56], ["O", -1.51, 0.89, -0.53], ["O", -0.75, -1.33, -2.18], ["O", -1.37, -0.75, 2.27], ["O", -1.39, -3.38, -0.41], ["O", -3.39, -1.39, 0.48], ["Te", -0.24, -0.36, -3.73], ["Te", -2.6, 1.95, -1.96], ["Te", 1.93, -2.59, 2.01], ["Te", -0.37, -0.23, 3.79], ["O", 3.5, 1.6, -0.53], ["O", 1.58, 3.49, 0.6], ["Te", 2.54, 2.28, -1.99], ["Te", 2.25, 2.53, 2.06]], "+2, not settled": [["O", 0.42, 1.22, 1.2], ["O", 0.87, 0.45, -1.5], ["O", 1.18, -1.42, 0.32], ["O", -1.55, 0.89, -0.69], ["O", -1.12, -0.77, 1.76], ["O", -0.84, -1.63, -2.7], ["Te", -0.31, -0.38, 3.48], ["O", -3.39, -1.42, 0.12], ["Te", 1.99, -2.63, 1.67], ["Te", -2.49, 1.83, -2.16], ["Te", 2.27, 2.52, 1.67], ["O", -1.46, -3.46, -0.79], ["O", 3.46, 1.53, -0.86], ["O", 0.97, -2.08, 3.12], ["O", 1.62, 3.54, 0.23], ["Te", 2.39, 2.05, -2.31]], "+1, not settled": [["O", 0.46, 1.13, 1.29], ["O", 0.87, 0.44, -1.61], ["O", -1.57, 0.88, -0.67], ["O", 1.35, -1.37, 0.28], ["O", -1.16, -0.83, 1.82], ["O", -0.85, -1.64, -2.69], ["Te", -0.31, -0.45, 3.52], ["O", -3.36, -1.44, 0.13], ["Te", 2.01, -2.6, 1.62], ["Te", 2.25, 2.47, 1.7], ["Te", 2.28, 1.95, -2.25], ["Te", -2.47, 1.83, -2.16], ["O", 3.41, 1.45, -0.83], ["O", -1.44, -3.47, -0.79], ["O", 1.59, 3.51, 0.27], ["O", 1.0, -2.09, 3.12]], "0, not settled": [["O", 0.53, 1.13, 1.42], ["O", 0.93, 0.5, -1.58], ["O", 1.46, -1.36, 0.35], ["O", -1.46, 1.31, -0.56], ["O", -1.17, -0.8, 1.89], ["O", -0.82, -1.54, -2.55], ["O", -3.29, -1.36, 0.23], ["Te", -0.26, -0.39, 3.57], ["Te", 2.17, 2.39, 1.78], ["Te", 2.09, -2.5, 1.71], ["O", -1.4, -3.37, -0.65], ["Te", 2.3, 1.98, -2.16], ["Te", -2.42, 1.97, -2.05], ["O", 3.45, 1.49, -0.74], ["O", 1.58, 3.49, 0.35], ["O", 1.04, -1.99, 3.18]], "-1, not settled": [["O", -1.5, 0.83, -0.29], ["O", 0.57, 0.91, 1.58], ["O", 0.78, 0.46, -1.7], ["O", 1.34, -1.43, 0.11], ["O", -1.21, -0.87, 1.79], ["O", -1.04, -1.46, -2.96], ["Te", 2.08, 2.33, 1.59], ["Te", -0.28, -0.5, 3.46], ["O", 1.34, 3.26, 0.12], ["O", -3.31, -1.45, -0.01], ["Te", 2.04, -2.62, 1.47], ["O", 0.93, -2.07, 2.86], ["Te", 2.14, 1.87, -2.34], ["O", -1.33, -3.35, -1.0], ["O", 3.34, 1.38, -0.96], ["Te", -2.68, -2.48, 1.41]], "-2, not settled": [["O", -0.13, -1.6, -0.67], ["O", -1.47, 1.01, -0.23], ["O", 0.89, 0.75, -1.57], ["O", 0.83, 1.14, 1.38], ["O", -1.15, -0.72, 1.8], ["Te", 2.0, -2.1, 1.37], ["Te", -0.23, -0.31, 3.47], ["O", -3.26, -1.26, -0.02], ["O", 1.04, -1.81, 3.03], ["O", -0.99, -1.62, -3.16], ["Te", 2.2, 2.53, 1.59], ["Te", 2.22, 2.08, -2.24], ["O", 0.47, -3.63, 0.98], ["Te", -2.69, -2.34, 1.39], ["O", 1.54, 3.55, 0.13], ["O", 3.44, 1.64, -0.85]], "-3, not settled": [["O", -0.14, -1.57, -0.73], ["O", -1.34, 1.19, -0.08], ["O", 0.87, 0.77, -1.63], ["O", 0.74, 1.18, 1.49], ["O", -1.25, -0.71, 1.79], ["Te", 1.85, -1.84, 1.2], ["Te", -0.3, -0.25, 3.43], ["O", -3.27, -1.2, -0.09], ["O", 1.02, -1.66, 2.96], ["O", -1.09, -1.44, -3.17], ["Te", 2.1, 2.55, 1.55], ["O", 0.41, -3.6, 0.9], ["Te", 2.13, 2.1, -2.29], ["Te", -2.75, -2.28, 1.34], ["O", 1.43, 3.54, 0.07], ["O", 3.37, -0.47, 1.82]]}}}, "notes": {"on all the methods": ["Charges from +3 to −3 were calculated, in a supercell of 48 atoms whose images lie 9.7 Å apart. There, at one mean-value k-point, away from Γ, VASP relaxed 28 defect structures with PBEsol, and then, with r²SCAN, the best at each charge that the defect held. A relaxation stops, often at its first step in the second functional, once it is predicted to gain under 4 meV more in the first or 8 meV in the second (16 after its first step), and that gain is counted. One that runs out of steps may have up to 50 meV left. The size correction (after Kumagai and Oba) uses a static permittivity of 19 to 24 by axis.", "Only the nearest neighbours are listed, so longer bonds may be left out.", "Every value leaves out spin–orbit coupling, which in r²SCAN narrows the host's gap by 0.09 eV (3%). It is strong in the 5d shell of Re, so any level or spin that involves that shell is less sure.", "The host was relaxed with its symmetry kept. On a coarser k-mesh that both codes took, VASP's gap with the supercell's PAW files differs from our DFT code's in HSE06 by +0.014 eV (+0.3%), and in DD-RSH-CAM by −0.061 eV (−1.2%). The conduction-band bottom is set by our DFT code's gap, so depths below it from VASP's cells would change by as much against VASP's own.", "DD-RSH-CAM's share of exact exchange comes from the electronic permittivity in r²SCAN, and wasn't made self-consistent. Fitted to the screening in the random-phase approximation on r²SCAN's bands, its inverse range is 1.34 Å⁻¹.", "The search can miss a lower structure. In the quickest 59 settled defects of a random sample, twelve further random starting structures at each charge that they held lowered the least energy at some Fermi level by over 0.1 eV in 8, in r²SCAN's first supercell, and by up to 1.3 eV (26% of that gap). This record's search had no such random structures.", "To scale any error here, 0.1 eV is 2.4% of this crystal's gap in HSE06. The tests and other runs of ours that the methods' notes cite mostly used earlier builds of the programs."], "on r²SCAN": ["The band edges are HSE06's, by our DFT code, 4.2 eV apart, with the top placed by VASP. Aligned by the mean electrostatic potential, HSE06's valence-band top lies 0.56 eV below r²SCAN's, and its conduction-band bottom 0.20 eV above r²SCAN's, whose gap is 3.41 eV with the supercell's settings. Unless it is said below, a deep level stays put while those edges move, so its depth changes by that edge's shift.", "The defect's levels aren't settled, since at a charge of +3 a rearrangement reached the far half of the cell. Started from the same rearrangement, the perfect supercell gains nothing that matters in PBEsol, so the rearrangement is the defect's own, and reaches too far for this cell.", "The study goes on without counting those runs of the defect, so none of the numbers below is settled.", "At a charge of +3, it has 4 O at 1.72 to 1.83 Å, where Te had 4 O at 1.88 to 2.13 Å. At a charge of +2, with one unpaired electron and 71% of the atoms' spin on one Re, it has 4 O at 1.77 to 1.91 Å, where Te had 4 O at 1.88 to 2.13 Å, and lies 0.4 Å off the site. At a charge of +1, with two unpaired electrons and 78% of the atoms' spin on one Re, it has 4 O at 1.78 to 1.95 Å, where Te had 4 O at 1.88 to 2.13 Å, and lies 0.4 Å off the site. At a charge of 0, with three unpaired electrons and 83% of the atoms' spin on one Re, it has 4 O at 1.89 to 2.04 Å, where Te had 4 O at 1.88 to 2.13 Å. At a charge of −1, it has 4 O at 1.74 to 1.96 Å, where Te had 4 O at 1.88 to 2.13 Å, and lies 0.5 Å off the site, and one O atom has moved 0.9 Å off its site.", "Where the energy is below zero, the defect would form until it had moved the Fermi level.", "Its luminescence isn't settled, since its levels aren't, so these numbers are only for information. The atoms then move, by 3.8 amu^½ Å in mass-weighted distance, and give 0.99 eV to phonons, so the emission peaks at 1.28 eV. Of that relaxation, 0.35 eV is the correction for the cell's size, mostly for the ions' polarisation beyond it. The motion and its forces are only those within the cell. By the forces that set off that motion, the phonons' mean energy is 69 meV, and so the Huang–Rhys factor is 14. That makes the band 0.62 eV wide at half its height in the cold, and 0.66 eV at 300 K. The two states' parabolas cross 0.41 eV up, which is the classical barrier to capture without light. Any error in HSE06's gap passes into these energies.", "At a charge of +3 at least one starting structure didn't settle, or moved atoms too far out for this cell, and is left out. Where Re has a partly filled d or f shell, its levels are less sure, since r²SCAN misplaces such a shell.", "These further numbers aren't settled. Another state at a charge of +3 isn't counted, since a rearrangement reached the far half of the cell. If it is counted, then by r²SCAN's own states, at +3, +2, +1, 0, −1, −2 and −3, (+3/+1) lies 2.01 eV below the conduction-band bottom. The formation energy in mid-gap is then 3.04 eV, under the conditions of growth that favour the defect most.", "The chemical potentials rest on energies at 0 K in r²SCAN, by our DFT code, of the elements, the host and any competing phases, each relaxed within its symmetry and searched for lower magnetic states in small cells. Those phases were picked from lists of known and predicted crystals by earlier calculations and learned potentials' estimates, so one may have been missed. Unmeasured cells that seem to be only the host with a little of the guest weren't counted."], "on HSE06": ["The defect's levels aren't settled, since at a charge of +3 a rearrangement reached the far half of the cell. Started from the same rearrangement, the perfect supercell gains nothing that matters in PBEsol, so the rearrangement is the defect's own, and reaches too far for this cell. The study goes on without counting those runs of the defect, so none of the numbers below is settled.", "Our DFT code then relaxed the perfect cell and eleven of the defect's structures in HSE06, on the same lattice. The perfect cell's atoms moved by up to 0.02 Å, which gained 0.09 eV, and the defect's structures were given the same moves beforehand. The valence-band top and the gap of 4.20 eV are HSE06's by our DFT code for the crystal's own cell, whose atoms were relaxed likewise, but on a k-mesh and with its symmetry kept. That widened the gap by 0.03 eV.", "At each structure's end our DFT code searched for a lower electronic state, with the net spin free. The atoms were held in that search, so it can miss a state that is lower only once they have moved. For the states that count it found none more than 0.03 eV lower.", "At a charge of −3 the defect was also relaxed from the structure and spin that it has in DD-RSH-CAM, which gave no clearly lower state that it holds tightly.", "It takes more than one electron at once, but there the charge −2 lies 0.00 eV higher, so near that a negative U isn't shown.", "At a charge of +3, it has 4 O at 1.68 to 1.80 Å, where Te had 4 O at 1.87 to 2.12 Å, and 2 O atoms have moved 0.7 Å off their sites. At a charge of +2, with one unpaired electron and 66% of the atoms' spin on one Re, it has 4 O at 1.68 to 1.91 Å, where Te had 4 O at 1.87 to 2.12 Å, and lies 0.4 Å off the site. At a charge of +1, with two unpaired electrons and 71% of the atoms' spin on one Re, it has 4 O at 1.74 to 1.92 Å, where Te had 4 O at 1.87 to 2.12 Å, and lies 0.4 Å off the site. At a charge of 0, with three unpaired electrons and 76% of the atoms' spin on one Re, it has 4 O at 1.86 to 2.02 Å, where Te had 4 O at 1.87 to 2.12 Å. At a charge of −1, it has 4 O at 1.70 to 1.95 Å, where Te had 4 O at 1.87 to 2.12 Å, and lies 0.5 Å off the site, and one O atom has moved 1.0 Å off its site.", "The defect's own relaxation in HSE06 gained 0.10 eV at +3, 0.15 eV at +2, 0.06 eV at +1, 0.03 eV at 0, 0.11 eV at −1, 0.21 eV at −2 and 0.16 eV at −3.", "At a charge of 0 the defect can capture a hole from the valence-band top, which frees 2.20 eV. Its luminescence isn't settled, since its levels aren't, so these numbers are only for information. The atoms then move, by 3.9 amu^½ Å in mass-weighted distance, and give 1.13 eV to phonons, so the emission peaks at 1.07 eV. Of that relaxation, 0.38 eV is the correction for the cell's size, mostly for the ions' polarisation beyond it. The motion and its forces are only those within the cell. By the forces that set off that motion, the phonons' mean energy is 72 meV, and so the Huang–Rhys factor is 16. That makes the band 0.67 eV wide at half its height in the cold, and 0.72 eV at 300 K. The two states' parabolas cross 0.25 eV up, which is the classical barrier to capture without light. Any error in HSE06's gap passes into these energies.", "At a charge of +3 at least one starting structure didn't settle, or moved atoms too far out for this cell, and is left out. Where Re has a partly filled d or f shell, its levels are less sure, since its starting structures and spins come from semilocal functionals, and a hybrid too can misplace such a shell.", "These further numbers aren't settled. Another state at a charge of +3 isn't counted, since a rearrangement reached the far half of the cell before the hybrid's own relaxation. If it is counted, then by HSE06's own states, at +3, +2, +1, 0, −1, −2 and −3, (+3/+1) lies 2.08 eV above the valence-band top."], "on DD-RSH-CAM": ["The defect's levels aren't settled, since at a charge of +3 a rearrangement reached the far half of the cell. Started from the same rearrangement, the perfect supercell gains nothing that matters in PBEsol, so the rearrangement is the defect's own, and reaches too far for this cell. The study goes on without counting those runs of the defect, so none of the numbers below is settled.", "Our DFT code then relaxed the perfect cell and eleven of the defect's structures in DD-RSH-CAM, on the same lattice. The perfect cell's atoms moved by up to 0.05 Å, which gained 0.74 eV, and the defect's structures were given the same moves beforehand. The valence-band top and the gap of 4.97 eV are DD-RSH-CAM's by our DFT code for the crystal's own cell, whose atoms were relaxed likewise, but on a k-mesh and with its symmetry kept. That widened the gap by 0.08 eV. DD-RSH-CAM's share of exact exchange falls from 100% at short range to 20% at long range, which is the inverse of the crystal's electronic permittivity, and is half way between at 0.4 Å.", "At each structure's end our DFT code searched for a lower electronic state, with the net spin free. The atoms were held in that search, so it can miss a state that is lower only once they have moved. For the states that count it found none more than 0.03 eV lower.", "At a charge of −3 the defect was also relaxed from the structure and spin that it has in HSE06, which gave no clearly lower state that it holds tightly.", "It takes more than one electron at once (negative U), and there the charge −1 lies 0.21 eV higher and −2 lies 0.21 eV higher.", "That puts (+3/+2) 2.92 eV, (+2/+1) 2.37 eV, (+1/0) 1.90 eV, (0/−1) 0.82 eV, (−1/−2) 0.51 eV and (−2/−3) 0.48 eV below HSE06's conduction-band bottom.", "At a charge of +2, with one unpaired electron and 65% of the atoms' spin on one Re, it has 4 O at 1.66 to 1.90 Å, where Te had 4 O at 1.85 to 2.10 Å, and lies 0.4 Å off the site. At a charge of +1, with two unpaired electrons and 75% of the atoms' spin on one Re, it has 4 O at 1.73 to 1.92 Å, where Te had 4 O at 1.85 to 2.10 Å, and lies 0.4 Å off the site. At a charge of 0, with three unpaired electrons and 78% of the atoms' spin on one Re, it has 4 O at 1.84 to 2.02 Å, where Te had 4 O at 1.85 to 2.10 Å. At a charge of −3, it has 4 O at 1.69 to 2.02 Å, where Te had 4 O at 1.85 to 2.10 Å, and lies 0.6 Å off the site, and one O atom has moved 2.2 Å off its site.", "The defect's own relaxation in DD-RSH-CAM gained 0.18 eV at +3, 0.27 eV at +2, 0.10 eV at +1, 0.05 eV at 0, 0.19 eV at −1, 0.30 eV at −2 and 0.43 eV at −3.", "At a charge of +1 the defect can capture an electron from the conduction-band bottom, which frees 2.65 eV. Its luminescence isn't settled, since its levels aren't, so these numbers are only for information. The atoms then move, by 4.2 amu^½ Å in mass-weighted distance, and give 1.28 eV to phonons, so the emission peaks at 1.37 eV. Of that relaxation, 0.35 eV is the correction for the cell's size, mostly for the ions' polarisation beyond it. The motion and its forces are only those within the cell. By the forces that set off that motion, the phonons' mean energy is 81 meV, and so the Huang–Rhys factor is 16. That makes the band 0.76 eV wide at half its height in the cold, and 0.79 eV at 300 K. The two states' parabolas cross 0.37 eV up, which is the classical barrier to capture without light. Any error in DD-RSH-CAM's gap passes into these energies.", "At a charge of +3 at least one starting structure didn't settle, or moved atoms too far out for this cell, and is left out. Where Re has a partly filled d or f shell, its levels are less sure, since its starting structures and spins come from semilocal functionals, and a hybrid too can misplace such a shell.", "These further numbers aren't settled. Another state at a charge of +3 isn't counted, since a rearrangement reached the far half of the cell before the hybrid's own relaxation. If it is counted, then by DD-RSH-CAM's own states, at +3, +2, +1, 0, −1, −2 and −3, (+3/+1) lies 2.31 eV above the valence-band top."]}, "run_times": ["HSE06 single point, with a search for lower states, in our DFT code, 2 runs (48 atoms): 151 to 675 s each on 8 vCPUs (AMD EPYC, Intel Xeon).", "HSE06 relaxation, with a search for lower states, in our DFT code, 12 runs (48 atoms): 140 to 1,040 s each on 8 vCPUs (AMD EPYC, Intel Xeon).", "HSE06 band edges of the host in our DFT code (12 atoms): 13 s on 16 vCPUs (AMD EPYC).", "HSE06 relaxation of the host's own cell in our DFT code (12 atoms): 64 s on 8 vCPUs (Intel Xeon).", "HSE06 band edges of the host in our DFT code (12 atoms): 73 s on 8 vCPUs (Intel Xeon).", "DD-RSH-CAM single point, with a search for lower states, in our DFT code, 2 runs (48 atoms): 201 to 393 s each on 8 vCPUs (AMD EPYC, Intel Xeon).", "DD-RSH-CAM relaxation, with a search for lower states, in our DFT code, 13 runs (48 atoms): 189 to 3,055 s each on 8 vCPUs (AMD EPYC, Intel Xeon).", "DD-RSH-CAM band edges of the host in our DFT code (12 atoms): 32 s on 16 vCPUs (AMD EPYC).", "DD-RSH-CAM relaxation of the host's own cell in our DFT code (12 atoms): 380 s on 8 vCPUs (Intel Xeon).", "DD-RSH-CAM band edges of the host in our DFT code (12 atoms): 66 s on 8 vCPUs (AMD EPYC)."]}